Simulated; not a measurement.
{"material": "amorphous Si₅₉B₃₀Ca₆Ba₅ oxynitride with 8% N", "family": "silicate glasses and oxynitrides", "design": {"base": "Si", "second": "B", "second_percent": 30, "third": "Ba", "third_percent": 5, "fourth": "Ca", "fourth_percent": 6, "nitrogen": 8}, "nominal_atomic_percent": {"B": 11.22, "Ba": 1.87, "Ca": 2.24, "N": 5.01, "O": 57.58, "Si": 22.07}, "method": "One cell of this glass, which learned potentials quenched from the melt and DFT then relaxed. One cell's values scatter about the glass's. Springs kept the hot anions from pairing. So fast a quench leaves more disorder than a real glass has, and the composition may really crystallise or unmix. VASP then calculated the cells in r²SCAN+rVV10 at one k-point, without spin. A cell counts as relaxed if no force is over 0.15 eV/Å. A learned potential proposes how the ions follow a strain or a field, and directions in which it slides are pinned. That can leave one cell's modulus a fifth too high. The moduli are Voigt's averages, an upper bound. Neighbours are counted within 1.32 times the cation's usual distance to its three nearest anions, and their means are over the cations. The mean bond length averages each kind of bond's median. The formation energy is from the elements' crystals and molecules, whose runs had their own cutoff and k-meshes, with no correction. The electrons' responses are plain r²SCAN's. The spectrum is of independent electrons on a finer mesh, with the empty bands raised by HSE06's shift. Tauc's line is fitted where α is 30,000 to 200,000 per cm, and no gap is given where it ends well below the cells' lowest transitions. The index is at 633 nm, from ε∞ in a finite field, with that spectrum's dispersion.", "check_against_measurements": {"summary": "Against measurements on dense films and bulk glasses of oxides and oxynitrides, this method's mean error, and its root-mean-square error in a change, were: density 1% low and 5% (45 cases); Young's modulus 18% low and 21% (29 cases); index 1% high and 3% (34 cases); dielectric constant κ 3% low and 37% (76 cases); Tauc gap 13% low and 23% (31 cases, and 1 with no value). Over amorphous materials of all sorts, they were 1% high and 2% for 50 bond lengths, and 1% high and 13% for 53 coordination numbers. No formation energy or thermal conductivity was compared.", "properties": {"density": {"bar": "met", "least_change_taken_as_resolved": "12%"}, "Young's modulus": {"bar": "missed, with an error in a change of 21% (23% among films), against a bar of 11% and 64% for predicting no change", "least_change_taken_as_resolved": "26%"}, "refractive index": {"bar": "missed, with an error in a change of 4.1% among films, against a bar of 3.5% and 19% for predicting no change", "least_change_taken_as_resolved": "7%"}, "dielectric constant κ": {"bar": "missed, with an error in a change of 37% (45% among films), against a bar of 15% and 90% for predicting no change", "least_change_taken_as_resolved": "57%"}, "Tauc gap": {"bar": "missed, with an error in a change of 23%, against a bar of 9% and 39% for predicting no change", "least_change_taken_as_resolved": "26%"}, "mean bond length": {"bar": "missed, with an error in a change of 2.7% among films, against a bar of 2% and 22% for predicting no change", "least_change_taken_as_resolved": "4%"}, "mean coordination number": {"bar": "missed, with an error in a change of 13% (15% among films), against a bar of 10% and 69% for predicting no change", "least_change_taken_as_resolved": "17%"}}}, "caution": "Some of these results are doubtful; see the notes after them.", "atoms_in_the_cell": {"B": 11, "Ba": 2, "Ca": 2, "N": 5, "O": 57, "Si": 22}, "density_g_per_cm3": 2.679, "youngs_modulus_gpa": 73.916, "mean_coordination": 4.135, "mean_bond_length_angstrom": 1.82, "formation_energy_ev_per_atom": -2.723, "bulk_modulus_gpa": 45.129, "shear_modulus_gpa": 30.12, "failures": [], "structure_from_the_learned_potential": {"cubic_cell_side_angstrom": 10.896, "positions_angstrom": {"B": [[6.694, 9.858, 3.193], [2.816, 7.543, 1.559], [4.78, 5.928, 1.338], [6.388, 0.124, 9.929], [3.965, 10.237, 5.947], [7.199, 1.423, 2.907], [9.555, 1.811, 4.059], [3.015, 2.787, 0.676], [1.995, 4.167, 6.175], [8.107, 10.441, 7.177], [8.891, 7.314, 0.455]], "Ba": [[2.991, 0.393, 2.617], [5.837, 3.098, 9.262]], "Ca": [[9.648, 10.16, 1.398], [9.099, 4.614, 10.277]], "N": [[5.846, 5.226, 2.03], [5.118, 10.762, 9.655], [10.308, 2.563, 3.07], [8.083, 1.786, 4.161], [7.616, 0.575, 10.081]], "O": [[2.959, 8.662, 0.764], [5.0, 3.917, 4.115], [4.375, 6.829, 4.385], [7.745, 3.087, 0.032], [10.865, 5.387, 3.144], [7.439, 9.344, 7.678], [10.786, 5.892, 8.996], [1.135, 4.663, 7.11], [3.897, 6.799, 1.909], [5.738, 8.835, 3.104], [2.904, 3.673, 10.399], [9.322, 8.092, 5.224], [3.887, 3.375, 1.756], [3.157, 0.442, 5.927], [9.465, 10.564, 7.242], [4.777, 9.934, 6.992], [10.268, 1.079, 5.025], [8.604, 2.818, 6.615], [9.979, 1.455, 0.32], [0.563, 0.388, 2.066], [4.784, 5.009, 6.364], [2.457, 2.893, 6.246], [7.87, 6.383, 0.754], [0.912, 7.42, 4.548], [0.494, 9.707, 5.762], [6.296, 0.229, 3.226], [3.928, 9.451, 4.806], [1.775, 2.399, 1.28], [9.594, 5.321, 6.635], [8.04, 9.478, 3.298], [3.149, 8.186, 9.057], [1.872, 6.094, 10.678], [3.726, 1.59, 0.165], [10.14, 6.587, 0.376], [0.909, 0.957, 7.187], [7.741, 4.588, 8.358], [10.565, 3.82, 0.98], [1.594, 7.327, 2.102], [7.241, 4.812, 5.636], [8.067, 1.008, 1.827], [2.47, 5.022, 5.2], [7.664, 6.861, 3.394], [6.289, 2.443, 2.438], [0.796, 8.362, 10.086], [2.352, 10.527, 9.944], [7.342, 0.453, 6.516], [6.067, 2.574, 6.077], [10.024, 7.913, 2.762], [3.585, 5.62, 8.693], [6.19, 8.293, 5.624], [5.47, 7.602, 8.083], [8.46, 4.56, 2.557], [0.298, 7.355, 7.005], [3.271, 1.506, 8.392], [3.291, 7.124, 6.666], [8.751, 8.565, 0.228], [4.556, 5.616, 0.03]], "Si": [[8.307, 1.615, 0.311], [3.149, 5.218, 10.205], [10.685, 0.189, 6.295], [8.269, 4.412, 6.869], [0.468, 6.786, 10.25], [5.059, 8.29, 4.461], [3.71, 5.98, 5.59], [0.026, 5.81, 7.371], [7.443, 5.751, 2.204], [2.316, 8.955, 10.18], [5.996, 8.834, 7.158], [0.195, 1.945, 1.546], [5.794, 4.078, 5.493], [0.013, 8.182, 5.653], [5.279, 3.652, 2.525], [2.438, 1.454, 7.006], [8.692, 8.044, 3.726], [0.414, 6.92, 3.097], [3.92, 7.126, 8.158], [7.559, 1.875, 5.769], [10.03, 4.127, 2.467], [3.653, 0.617, 9.754]]}}, "structure_relaxed_by_dft": {"cubic_cell_side_angstrom": 10.872, "positions_angstrom": {"B": [[6.681, 9.83, 3.179], [2.825, 7.549, 1.557], [4.782, 5.915, 1.329], [6.361, 0.121, 9.892], [3.961, 10.212, 5.931], [7.174, 1.414, 2.895], [9.527, 1.804, 4.05], [2.998, 2.776, 0.667], [1.999, 4.167, 6.171], [8.105, 10.418, 7.196], [8.855, 7.298, 0.454]], "Ba": [[3.003, 0.392, 2.616], [5.828, 3.088, 9.248]], "Ca": [[9.632, 10.119, 1.378], [9.08, 4.605, 10.251]], "N": [[5.833, 5.202, 2.028], [5.098, 10.68, 9.645], [10.287, 2.541, 3.055], [8.056, 1.78, 4.142], [7.584, 0.605, 9.997]], "O": [[2.947, 8.685, 0.774], [4.979, 3.894, 4.11], [4.369, 6.809, 4.362], [7.734, 3.091, 0.039], [10.852, 5.368, 3.135], [7.428, 9.318, 7.684], [10.761, 5.889, 8.985], [1.137, 4.656, 7.109], [3.919, 6.817, 1.88], [5.738, 8.796, 3.08], [2.868, 3.657, 10.366], [9.311, 8.093, 5.218], [3.848, 3.375, 1.757], [3.151, 0.443, 5.909], [9.462, 10.555, 7.272], [4.77, 9.911, 6.98], [10.233, 1.079, 5.031], [8.591, 2.817, 6.592], [9.947, 1.439, 0.305], [0.555, 0.36, 2.06], [4.762, 5.003, 6.354], [2.484, 2.901, 6.252], [7.841, 6.365, 0.761], [0.923, 7.416, 4.537], [0.503, 9.706, 5.759], [6.269, 0.223, 3.228], [3.933, 9.432, 4.786], [1.764, 2.355, 1.256], [9.582, 5.315, 6.603], [8.03, 9.459, 3.279], [3.116, 8.181, 9.037], [1.874, 6.096, 10.665], [3.75, 1.595, 0.164], [10.109, 6.567, 0.392], [0.916, 0.981, 7.19], [7.73, 4.592, 8.339], [10.551, 3.808, 0.966], [1.607, 7.304, 2.097], [7.217, 4.804, 5.618], [8.034, 0.986, 1.803], [2.453, 5.022, 5.182], [7.656, 6.838, 3.4], [6.253, 2.423, 2.418], [0.775, 8.361, 10.094], [2.332, 10.533, 9.922], [7.343, 0.446, 6.511], [6.049, 2.563, 6.075], [10.007, 7.893, 2.749], [3.553, 5.613, 8.663], [6.185, 8.274, 5.616], [5.452, 7.575, 8.078], [8.447, 4.535, 2.563], [0.308, 7.35, 7.001], [3.3, 1.502, 8.373], [3.279, 7.132, 6.64], [8.711, 8.547, 0.209], [4.543, 5.579, 0.025]], "Si": [[8.278, 1.603, 0.287], [3.134, 5.199, 10.174], [10.666, 0.204, 6.305], [8.254, 4.412, 6.846], [0.461, 6.777, 10.244], [5.06, 8.266, 4.444], [3.694, 5.976, 5.57], [0.028, 5.804, 7.36], [7.427, 5.725, 2.211], [2.296, 8.959, 10.166], [5.988, 8.809, 7.158], [0.186, 1.917, 1.534], [5.771, 4.066, 5.487], [0.028, 8.178, 5.647], [5.25, 3.638, 2.517], [2.45, 1.459, 6.995], [8.681, 8.027, 3.722], [0.424, 6.902, 3.09], [3.895, 7.122, 8.139], [7.542, 1.865, 5.757], [10.018, 4.107, 2.458], [3.66, 0.61, 9.738]]}}, "notes_on_the_results": {"known_limit": "Over the 6 cells of amorphous Si₅₉B₃₀Ca₆Ba₅ oxynitride with 8% N, 5 of the 66 B atoms have only two neighbours. The learned potential's fast quench often leaves such atoms, so boron's coordination here, and the properties that depend on it, needn't be a real glass's."}, "run_times": ["melt and quench on the learned potential PET-MAD-S 1.6 (with VASP's single points, to correct its pressure), 6 runs (99 to 101 atoms): 5,141 to 7,441 s each on 4 vCPUs (AMD EPYC, Intel Xeon).", "r²SCAN+rVV10 relaxation in VASP, 6 runs (99 to 101 atoms): 259 to 1,648 s each on 16 vCPUs (AMD EPYC, Intel Xeon).", "r²SCAN response to a field in VASP, 4 runs (99 to 101 atoms): 1,731 to 2,262 s each on 16 vCPUs (AMD EPYC).", "r²SCAN+rVV10 force constants in VASP, 4 runs (99 to 101 atoms): 600 to 672 s each on 16 vCPUs (AMD EPYC).", "r²SCAN+rVV10 elastic constants in VASP, 5 runs (99 atoms): 709 to 1,390 s each on 16 vCPUs (AMD EPYC, Intel Xeon).", "HSE06 levels in VASP, 4 runs (99 to 101 atoms): 162 to 243 s each on 16 vCPUs (AMD EPYC, Intel Xeon).", "r²SCAN optical spectrum in VASP, 4 runs (99 to 101 atoms): 506 to 793 s each on 16 vCPUs (AMD EPYC, Intel Xeon).", "r²SCAN+rVV10 elastic constants in VASP, with no result: 905 s on 16 vCPUs (AMD EPYC).", "r²SCAN response to a field in VASP (again, by damped steps, as the Born charges had missed their sum rule) (99 atoms): 1,282 s on 16 vCPUs (Intel Xeon)."]}